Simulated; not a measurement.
{"film": "amorphous InGaZnO₄ of low density (5.24 g/cm³)", "defect": "one added H", "series": "Added H atoms in amorphous InGaZnO₄ of low density (5.24 g/cm³), from site to site", "method": "Plane-wave PAW DFT in our DFT code, at the one k-point (¼, ¼, ¼) and at the film's own fixed lattice. r²SCAN found the structures, with the middle of a smooth cutoff at 330 eV in the searches and then at 540 eV. HSE06, DD-PBE0 and HISS are single points at those structures, at 510 eV. DD-PBE0 has 1/ε∞ = 0.307 of exact exchange, by the film's calculated ε∞, and HISS is a double range-separated hybrid. An even number of electrons was relaxed without spin, and then tested for a lower magnetic state in r²SCAN, but in the hybrids only at saddles with a narrow gap. \"HSE06, relaxed\" is no single point, but has each structure converged again in HSE06. At each charge DFT relaxed starting structures about the site, and for a full shell that stayed there a learned potential proposed more. The lowest form at the site was taken, which needn't be the lowest in the cell. Where hops were searched, it then settled, step by step, into any lower minimum that it reaches with its electrons kept, either over less than 0.2 eV or, if that minimum is no hop away, by a way no higher than its lowest hop. Values are for the settled form unless they say otherwise. H was searched throughout one sphere, of radius 3.5 Å about an O, so its forms lie at different places. At +1 it's a hydroxyl. At −1 it was searched as H⁻ on metal, and separately as a hydroxyl beside two electrons that metals trap within 4.2 Å of the H, and a level takes the lower of those in each method unless it says otherwise. That second search mostly began by drawing two metals together as the O between them made way. It had no learned potential, hops or settling, so how fast its form arises is unknown, and charge 0 wasn't started from it. A hop moves an O or H by over 1.5 Å to another site, or changes what an H is bonded to. It keeps any trapped electrons at every minimum and saddle on its way, and in r²SCAN has a barrier back of at least 0.15 eV. Its barrier is r²SCAN's highest saddle over the start, with no zero-point energy or correction for images. Where it has several, those within 0.1 eV of that one were tested too, and some lower ones, as where its prefactor is large. Its rate adds the waiting time over any of them that lengthens the wait by a quarter or more in some method. An untested one may still be the slowest. A rate is along that one way, and counts no time in any minimum but the start. A hop's end may fall further. A single hop may be undone, so these aren't the activation energies of diffusion. Climbing-image nudged elastic bands (NEBs) ran towards the likeliest neighbouring minima. A saddle was sought at each hump, and any that converged was relaxed down both sides, until saddles, or NEBs with no hump, joined the two ends, or a few rounds had run. The lowest hops found are given, with each sort of end in turn. Rates are from harmonic transition-state theory with quantum modes and no thermal expansion, times Skodje and Truhlar's tunnelling factor for a parabolic barrier. A prefactor is one saddle's rate divided by exp(−barrier/kT), so it includes the zero-point energy, which the barrier leaves out. Every method's rate has r²SCAN's prefactor, in which any other mode within 15 cm⁻¹ of zero counts as 15. The modes are the whole cell's, at the lower cutoff. Structures and charges are r²SCAN's. In, Ga and Zn count as bonded to O within 2.65, 2.35 and 2.5 Å, and to H within 2.45, 2.2 and 2.25. A bond to O is broken or made if it passes that by 0.15 Å on both sides. Coordinates are in Å from the O, the vacant site, the H or the middle of two H.", "film's_making": "The film is modelled by 8 cubic, periodic and stoichiometric cells of 168 atoms, with no surface and no hydrogen of their own. A learned potential cooled each from a melt, at 10 K/ps from 1,900 to 700 K, in a swollen box that it then released, which left it less dense, with wider voids. r²SCAN relaxed the cells to zero pressure, though a cube keeps a shear stress of about 1 GPa, and aged them: it put a vacancy (neutral, and +2) or a proton at each O, or a hydride beside each metal atom, relaxed, undid that and relaxed again, and kept any form that was over 0.04 eV lower with no O–O or metal–metal bond. A wider search can still find lower ones. A sputtered or ALD film isn't made so, and its structure may differ.", "known_errors": "At 34 sites r²SCAN's search was repeated with twice the effort and another seed. Of their 50 lowest barriers, 37 stayed within 0.05 eV. The rest moved by a median of 24%, and three several-fold, mostly as the defect began in another form. At the full cutoff and with opposite finite differences, 12 hops' r²SCAN prefactors moved by 0.08 of a decade (root mean square; 20%), but the harmonic approximation itself wasn't tested. Converged again in cells eight times as large, in r²SCAN at the lower cutoff, 61 barriers moved by 0.10 eV (root mean square; 12% of their mean), and most where the defect rearranges the film widely. Nine more had saddles whose filled level lay over r²SCAN's conduction edge or within 0.3 eV of it, and at least four of those ionised. Even with their electrons kept at the defect, the nine fell by 25% on average (17% in HSE06 at those structures), and two by over 75%. At the same structures, 31 r²SCAN barriers differed in VASP by 0.05 eV (root mean square; 6%). Against the RPA at the same structures, 36 barriers of defects with H were on average 12% lower in r²SCAN, and 7 to 8% in HSE06 and DD-PBE0, while HISS's scattered by 12%. For 24 of bare vacancies, the root mean square difference was 5% in HSE06 and DD-PBE0, 10% in r²SCAN and 14% in HISS. ", "lab_check": "We found no measurement of single hops in a film, or of H⁻'s, so only H⁺'s long-range diffusion was tested. For H⁺ in crystalline In₂O₃, HSE06's diffusivity at 450 °C was 6 times the measured one, within our bar of 30 times, but its activation energy was 44% (0.21 eV) too high, which misses our bar of 25%. In amorphous InGaZnO₄, HSE06's diffusivity (a geometric mean of eight cells) was off from four measured ones by a factor of 12 (from the logarithms' root mean square), within the bar of 30, being about 12 times too low at 100 °C and 19 times too high at 400. Its activation energy was 54% (0.44 eV) over the slope through those four, which misses the bar of 25%, and the other methods' were 46 to 68% over. The search was widened after the first comparison, in which HSE06 had a factor of 14 and 61%. The four are from one study, by way of a later paper's figure, of films rich in H whose ratio we took to be 1:1:1, and don't lie on one line: deuterium's slope up to 200 °C is 0.89 eV, and H's from 300 °C is 1.29. In crystalline ZnO, where we set no bar as measured slopes disagree, HSE06's diffusivity at 300 °C was about 85 times two measured ones, which traps may lower. Models of films' anneals and transistors' drift that were built on like calculations have missed their tests against measurements.", "cell": {"atoms": "In24 Ga24 Zn24 O96", "side_Å": 13.43, "film's_density_g/cm³": 5.24}, "site": "cell 1, site 110, an O that was chosen at random, apart from its cell's others", "charges": [{"charge": "+1", "start": {"hydrogen_is": "a hydroxyl", "hydrogen": [{"nearest_O_Å": 0.968, "next_O_Å": 2.22, "between_those_O_Å": 2.86, "nearest_O's_metals": "Ga at 1.94 Å (5 O), In at 2.31 Å (6 O)", "Bader_charge_e": 0.59}]}, "search": "17 relaxations at neighbouring places, 56 NEBs and 64 saddles, after pooling with another search in this cell", "hops": [{"hop": "the proton moves to another O", "saddles_on_the_way": 1, "H_moves_Å": [1.24], "film's_change": {"furthest_move": "O by 0.42 Å", "bonds_made": "1 Ga–O"}, "saddle": {"its_unstable_mode_moves_most": "H", "hydrogen": [{"nearest_O_Å": 1.147, "next_O_Å": 1.34, "between_those_O_Å": 2.4, "nearest_O's_metals": "Ga at 1.94 Å (4 O), Ga at 2.07 Å (5 O), In at 2.41 Å (5 O)", "Bader_charge_e": 0.62}], "atoms_within_3.5_Å_of_the_moving_H_xyz": "H 0.00 0.00 0.00; O -0.32 0.64 0.90; O 0.68 -1.05 -0.49; Ga 0.57 -1.02 1.74; Ga 2.55 -0.74 -0.53; In 1.78 1.81 1.01; O 2.27 -0.25 1.56; Ga -2.10 1.27 1.30; O -1.68 -2.09 1.16; In -0.41 -2.98 -0.30; O 2.80 1.09 -0.67; O -1.85 -1.99 -1.70; O 0.90 -2.82 1.58; O -3.45 0.42 0.37", "imaginary_wavenumber_cm⁻¹": 843}, "end": {"hydrogen_is": "a hydroxyl", "hydrogen": [{"nearest_O_Å": 0.983, "next_O_Å": 1.88, "between_those_O_Å": 2.6, "nearest_O's_metals": "Ga at 1.94 Å (4 O), Ga at 2.24 Å (5 O), In at 2.47 Å (5 O)", "Bader_charge_e": 0.61}]}, "end_over_the_start_eV": {"r²SCAN": 0.53, "HSE06": 0.56, "DD-PBE0": 0.6, "HISS": 0.65, "HSE06, relaxed": 0.57}, "barrier_eV": {"r²SCAN": 0.69, "HSE06": 0.7, "DD-PBE0": 0.74, "HISS": 0.81, "HSE06, relaxed": 0.7}, "barrier's_range_across_methods": {"eV": 0.12, "percent_of_their_mean": 17}, "zero-point_change_eV": -0.12, "rates": {"100 °C": {"prefactor_THz": 120.0, "log10_of_the_rate_per_second": {"r²SCAN": 4.8, "HSE06": 4.6, "DD-PBE0": 4.1, "HISS": 3.1, "HSE06, relaxed": 4.6}, "range_in_decades": 1.7, "H's_rate_over_D's": 3.2}, "250 °C": {"prefactor_THz": 40.0, "log10_of_the_rate_per_second": {"r²SCAN": 7.0, "HSE06": 6.9, "DD-PBE0": 6.5, "HISS": 5.8, "HSE06, relaxed": 6.9}, "range_in_decades": 1.2, "H's_rate_over_D's": 2.5}, "400 °C": {"prefactor_THz": 23.0, "log10_of_the_rate_per_second": {"r²SCAN": 8.2, "HSE06": 8.1, "DD-PBE0": 7.8, "HISS": 7.3, "HSE06, relaxed": 8.1}, "range_in_decades": 0.9, "H's_rate_over_D's": 2.1}}}, {"hop": "the proton moves to another O", "saddles_on_the_way": 5, "H_moves_Å": [1.48], "film's_change": {"furthest_move": "Zn by 1.81 Å", "move_over_0.5_Å": "4 Zn, 4 In, 18 O and 1 Ga", "bonds_broken": "8 In–O, 1 Ga–O and 5 Zn–O", "bonds_made": "4 In–O, 1 Ga–O and 4 Zn–O"}, "saddle": {"its_unstable_mode_moves_most": "H", "hydrogen": [{"nearest_O_Å": 1.192, "next_O_Å": 1.23, "between_those_O_Å": 2.41, "nearest_O's_metals": "In at 2.10 Å (4 O), In at 2.17 Å (5 O)", "Bader_charge_e": 0.61}], "atoms_within_3.5_Å_of_the_moving_H_xyz": "H 0.00 0.00 0.00; O 1.14 -0.09 0.33; O -1.15 -0.16 -0.40; In 0.53 -1.99 1.16; In 1.87 0.60 -1.52; Zn -1.36 1.05 -1.80; O -0.69 -0.79 2.46; In -2.45 -0.19 1.25; O 0.36 1.27 -2.71; O 0.61 1.91 2.55; Ga 1.26 0.17 3.01; O 1.97 -1.36 -2.28", "imaginary_wavenumber_cm⁻¹": 589}, "end": {"hydrogen_is": "a hydroxyl", "hydrogen": [{"nearest_O_Å": 0.973, "next_O_Å": 2.26, "between_those_O_Å": 2.85, "nearest_O's_metals": "Zn at 1.92 Å (4 O), In at 2.18 Å (5 O)", "Bader_charge_e": 0.59}]}, "end_over_the_start_eV": {"r²SCAN": 0.67, "HSE06": 0.74, "DD-PBE0": 0.8, "HISS": 0.76, "HSE06, relaxed": 0.75}, "barrier_eV": {"r²SCAN": 0.92, "HSE06": 1.03, "DD-PBE0": 1.13, "HISS": 1.15, "HSE06, relaxed": 1.02}, "barrier's_range_across_methods": {"eV": 0.23, "percent_of_their_mean": 22}, "zero-point_change_eV": -0.16, "other_saddles_that_slow_it": [{"over_r²SCAN's_highest_eV": {"r²SCAN": -0.23, "HSE06": -0.24, "DD-PBE0": -0.28, "HISS": -0.28}, "imaginary_wavenumber_cm⁻¹": 79, "zero-point_change_eV": -0.02, "prefactor_THz": {"100 °C": 48.0, "250 °C": 44.0, "400 °C": 42.0}}, {"over_r²SCAN's_highest_eV": {"r²SCAN": -0.3, "HSE06": -0.29, "DD-PBE0": -0.3, "HISS": -0.3}, "imaginary_wavenumber_cm⁻¹": 54, "zero-point_change_eV": -0.05, "prefactor_THz": {"100 °C": 22.0, "250 °C": 18.0, "400 °C": 16.0}}, {"over_r²SCAN's_highest_eV": {"r²SCAN": -0.37, "HSE06": -0.45, "DD-PBE0": -0.53, "HISS": -0.56}, "imaginary_wavenumber_cm⁻¹": 42, "zero-point_change_eV": 0.0, "prefactor_THz": {"100 °C": 16.0, "250 °C": 16.0, "400 °C": 16.0}}], "rates": {"100 °C": {"prefactor_THz": 15000.0, "log10_of_the_rate_per_second": {"r²SCAN": 3.6, "HSE06": 2.1, "DD-PBE0": 0.9, "HISS": 0.6, "HSE06, relaxed": 2.3}, "range_in_decades": 3.0, "H's_rate_over_D's": 2.8}, "250 °C": {"prefactor_THz": 5000.0, "log10_of_the_rate_per_second": {"r²SCAN": 6.5, "HSE06": 5.4, "DD-PBE0": 4.6, "HISS": 4.4, "HSE06, relaxed": 5.5}, "range_in_decades": 2.1, "H's_rate_over_D's": 1.7}, "400 °C": {"prefactor_THz": 2800.0, "log10_of_the_rate_per_second": {"r²SCAN": 8.0, "HSE06": 7.2, "DD-PBE0": 6.6, "HISS": 6.4, "HSE06, relaxed": 7.3}, "range_in_decades": 1.6, "H's_rate_over_D's": 1.3}}, "notes": ["Its prefactor is unusually large, as the modes are much softer at the saddle. The harmonic rate may be too high.", "Its rates, and H's over D's (in r²SCAN), count the other saddles given too, while the barrier and the prefactor beside them are those of r²SCAN's highest alone. A height over it is from single points at both saddles, as the search left them, with spin tested only at a narrow gap. Relaxed HSE06 takes HSE06's."]}, {"hop": "the proton moves to another O", "saddles_on_the_way": 8, "at_the_highest": "H turns on its O", "H_moves_Å": [3.93], "film's_change": {"furthest_move": "In by 1.24 Å", "move_over_0.5_Å": "1 In, 9 O and 3 Zn", "bonds_broken": "2 In–O, 2 Ga–O and 3 Zn–O", "bonds_made": "5 In–O, 1 Ga–O and 2 Zn–O"}, "saddle": {"its_unstable_mode_moves_most": "H", "hydrogen": [{"nearest_O_Å": 0.986, "next_O_Å": 1.81, "between_those_O_Å": 2.63, "nearest_O's_metals": "Ga at 1.94 Å (4 O), In at 2.17 Å (4 O)", "Bader_charge_e": 0.6}], "atoms_within_3.5_Å_of_the_moving_H_xyz": "H 0.00 0.00 0.00; O -0.56 0.77 0.24; O 1.29 -0.43 -1.20; Ga 0.91 1.60 1.20; Ga -0.08 -1.70 -1.48; O -0.86 -2.11 0.11; In -1.04 1.27 -1.81; O -1.24 -0.70 -2.45; In -2.42 -1.11 0.99; O -1.08 -0.68 2.67; O 2.40 0.75 1.70; Zn 0.16 -3.07 1.37; O 0.50 2.47 -2.27; O 0.17 1.75 2.91; O 0.78 3.33 0.72", "imaginary_wavenumber_cm⁻¹": 217}, "end": {"hydrogen_is": "a hydroxyl", "hydrogen": [{"nearest_O_Å": 1.031, "next_O_Å": 1.48, "between_those_O_Å": 2.5, "nearest_O's_metals": "Ga at 1.92 Å (4 O), In at 2.27 Å (5 O), In at 2.28 Å (6 O)", "Bader_charge_e": 0.63}]}, "end_over_the_start_eV": {"r²SCAN": 0.52, "HSE06": 0.53, "DD-PBE0": 0.52, "HISS": 0.45, "HSE06, relaxed": 0.55}, "barrier_eV": {"r²SCAN": 1.16, "HSE06": 1.19, "DD-PBE0": 1.19, "HISS": 1.17, "HSE06, relaxed": 1.21}, "barrier's_range_across_methods": {"eV": 0.05, "percent_of_their_mean": 4}, "zero-point_change_eV": 0.0, "other_saddles_that_slow_it": [{"over_r²SCAN's_highest_eV": {"r²SCAN": 0.0, "HSE06": -0.02, "DD-PBE0": 0.01, "HISS": 0.07}, "imaginary_wavenumber_cm⁻¹": 17, "zero-point_change_eV": 0.0, "prefactor_THz": {"100 °C": 7.7, "250 °C": 8.6, "400 °C": 9.0}}, {"over_r²SCAN's_highest_eV": {"r²SCAN": -0.01, "HSE06": -0.06, "DD-PBE0": -0.05, "HISS": -0.02}, "imaginary_wavenumber_cm⁻¹": 97, "zero-point_change_eV": 0.02, "prefactor_THz": {"100 °C": 11.0, "250 °C": 13.0, "400 °C": 14.0}}, {"over_r²SCAN's_highest_eV": {"r²SCAN": -0.07, "HSE06": -0.07, "DD-PBE0": -0.07, "HISS": -0.06}, "imaginary_wavenumber_cm⁻¹": 95, "zero-point_change_eV": 0.02, "prefactor_THz": {"100 °C": 1.4, "250 °C": 1.5, "400 °C": 1.5}}], "rates": {"100 °C": {"prefactor_THz": 7.6, "log10_of_the_rate_per_second": {"r²SCAN": -3.2, "HSE06": -3.5, "DD-PBE0": -3.6, "HISS": -4.0, "HSE06, relaxed": -3.8}, "range_in_decades": 0.8, "H's_rate_over_D's": 1.0}, "250 °C": {"prefactor_THz": 7.8, "log10_of_the_rate_per_second": {"r²SCAN": 1.2, "HSE06": 1.0, "DD-PBE0": 0.9, "HISS": 0.7, "HSE06, relaxed": 0.8}, "range_in_decades": 0.5, "H's_rate_over_D's": 1.1}, "400 °C": {"prefactor_THz": 7.7, "log10_of_the_rate_per_second": {"r²SCAN": 3.6, "HSE06": 3.5, "DD-PBE0": 3.4, "HISS": 3.3, "HSE06, relaxed": 3.3}, "range_in_decades": 0.3, "H's_rate_over_D's": 1.1}}, "notes": ["Its rates, and H's over D's (in r²SCAN), count the other saddles given too, while the barrier and the prefactor beside them are those of r²SCAN's highest alone. A height over it is from single points at both saddles, as the search left them, with spin tested only at a narrow gap. Relaxed HSE06 takes HSE06's."]}]}, {"charge": "−1", "start": {"hydrogen_is": "H on metal", "hydrogen": [{"nearest_O_Å": 2.785, "its_metals": "Zn at 1.66 Å (3 O), Zn at 1.75 Å (3 O)", "Bader_charge_e": -0.44}]}, "search": "61 relaxations at neighbouring places, 25 NEBs and 30 saddles", "ionising": "It can give electrons to the conduction band, as it becomes a hydroxyl. In r²SCAN the lowest such way found has its top 1.41 eV over the start. That is only an upper bound, and has no rate, since the band lies well over its true edge at this k-point.", "hops": [{"hop": "H moves among the metals", "saddles_on_the_way": 2, "H_moves_Å": [3.53], "film's_change": {"furthest_move": "Zn by 1.87 Å", "move_over_0.5_Å": "4 Zn, 13 O and 1 In", "bonds_broken": "2 In–O, 1 Ga–O and 3 Zn–O", "bonds_made": "3 In–O, 4 Ga–O and 2 Zn–O"}, "saddle": {"its_unstable_mode_moves_most": "O", "hydrogen": [{"nearest_O_Å": 2.51, "its_metals": "In at 1.80 Å (4 O), Zn at 2.19 Å (3 O)", "Bader_charge_e": -0.41}], "moving_O's_metals": "Zn at 1.86 Å (3 O), Ga at 1.89 Å (5 O), Zn at 1.92 Å (4 O)", "atoms_within_3.5_Å_of_the_moving_O_xyz": "O 0.00 0.00 0.00; Zn 0.24 -1.65 -0.82; Ga 1.08 1.46 -0.49; Zn -1.05 0.73 1.43; H -0.52 -2.16 1.17; O 0.37 2.21 1.27; Ga -1.09 0.61 -2.30; O 0.05 -0.82 -2.62; O -0.17 2.23 -1.65; O 2.45 0.45 -1.35; O -2.65 0.57 -1.32; O -1.46 -0.32 3.01; In 0.20 -1.91 2.80; O -2.32 2.23 1.35", "imaginary_wavenumber_cm⁻¹": 72}, "end": {"hydrogen_is": "H on metal", "hydrogen": [{"nearest_O_Å": 2.733, "its_metals": "In at 1.79 Å (5 O)", "Bader_charge_e": -0.42}]}, "end_over_the_start_eV": {"r²SCAN": 0.66, "HSE06": 0.7, "DD-PBE0": 0.66, "HISS": 0.72, "HSE06, relaxed": 0.75}, "barrier_eV": {"r²SCAN": 0.93, "HSE06": 0.87, "DD-PBE0": 0.82, "HISS": 0.83, "HSE06, relaxed": 0.93}, "barrier's_range_across_methods": {"eV": 0.11, "percent_of_their_mean": 13}, "zero-point_change_eV": 0.03, "rates": {"100 °C": {"prefactor_THz": 0.19, "log10_of_the_rate_per_second": {"r²SCAN": -1.3, "HSE06": -0.5, "DD-PBE0": 0.2, "HISS": 0.1, "HSE06, relaxed": -1.3}, "range_in_decades": 1.5, "H's_rate_over_D's": 1.0}, "250 °C": {"prefactor_THz": 0.21, "log10_of_the_rate_per_second": {"r²SCAN": 2.4, "HSE06": 2.9, "DD-PBE0": 3.4, "HISS": 3.4, "HSE06, relaxed": 2.3}, "range_in_decades": 1.1, "H's_rate_over_D's": 1.0}, "400 °C": {"prefactor_THz": 0.22, "log10_of_the_rate_per_second": {"r²SCAN": 4.4, "HSE06": 4.8, "DD-PBE0": 5.2, "HISS": 5.2, "HSE06, relaxed": 4.4}, "range_in_decades": 0.9, "H's_rate_over_D's": 1.0}}}, {"hop": "H moves among the metals", "saddles_on_the_way": 4, "H_moves_Å": [2.68], "film's_change": {"furthest_move": "Zn by 1.85 Å", "move_over_0.5_Å": "5 Zn, 15 O, 1 Ga and 2 In", "bonds_broken": "2 In–O, 2 Ga–O and 3 Zn–O", "bonds_made": "3 In–O, 3 Ga–O and 3 Zn–O"}, "saddle": {"its_unstable_mode_moves_most": "In", "hydrogen": [{"nearest_O_Å": 2.553, "its_metals": "In at 1.91 Å (4 O), In at 2.21 Å (5 O)", "Bader_charge_e": -0.46}], "atoms_within_3.5_Å_of_the_moving_H_xyz": "H 0.00 0.00 0.00; In -0.49 -1.03 -1.53; In -1.83 1.06 0.65; O -2.12 0.46 -1.34; O -1.15 -2.54 -0.26; O 0.88 2.09 -1.66; O -1.18 0.73 2.60; O -0.23 0.04 -3.28; Zn 2.40 2.04 1.05; O 3.31 0.44 0.55; Zn -0.69 -2.93 1.55; O -1.65 2.97 -0.32; In -1.01 1.92 -2.67; O 0.38 -1.97 2.81", "imaginary_wavenumber_cm⁻¹": 43}, "end": {"hydrogen_is": "H on metal", "hydrogen": [{"nearest_O_Å": 2.702, "its_metals": "In at 1.80 Å (5 O)", "Bader_charge_e": -0.41}]}, "end_over_the_start_eV": {"r²SCAN": 0.57, "HSE06": 0.55, "DD-PBE0": 0.53, "HISS": 0.59, "HSE06, relaxed": 0.61}, "barrier_eV": {"r²SCAN": 1.05, "HSE06": 0.98, "DD-PBE0": 0.93, "HISS": 0.95, "HSE06, relaxed": 1.05}, "barrier's_range_across_methods": {"eV": 0.12, "percent_of_their_mean": 12}, "zero-point_change_eV": 0.02, "other_saddles_that_slow_it": [{"over_r²SCAN's_highest_eV": {"r²SCAN": -0.02, "HSE06": 0.02, "DD-PBE0": 0.03, "HISS": -0.01}, "imaginary_wavenumber_cm⁻¹": 78, "zero-point_change_eV": 0.01, "prefactor_THz": {"100 °C": 0.78, "250 °C": 0.81, "400 °C": 0.82}}], "rates": {"100 °C": {"prefactor_THz": 0.31, "log10_of_the_rate_per_second": {"r²SCAN": -2.8, "HSE06": -1.9, "DD-PBE0": -1.4, "HISS": -1.5, "HSE06, relaxed": -2.9}, "range_in_decades": 1.4, "H's_rate_over_D's": 1.2}, "250 °C": {"prefactor_THz": 0.31, "log10_of_the_rate_per_second": {"r²SCAN": 1.3, "HSE06": 1.9, "DD-PBE0": 2.2, "HISS": 2.2, "HSE06, relaxed": 1.2}, "range_in_decades": 1.0, "H's_rate_over_D's": 1.1}, "400 °C": {"prefactor_THz": 0.31, "log10_of_the_rate_per_second": {"r²SCAN": 3.5, "HSE06": 4.0, "DD-PBE0": 4.3, "HISS": 4.2, "HSE06, relaxed": 3.5}, "range_in_decades": 0.8, "H's_rate_over_D's": 1.1}}, "notes": ["Its rates, and H's over D's (in r²SCAN), count the other saddle given too, while the barrier and the prefactor beside them are those of r²SCAN's highest alone. A height over it is from single points at both saddles, as the search left them, with spin tested only at a narrow gap. Relaxed HSE06 takes HSE06's."]}]}], "note_on_the_runs": "A run of rough relaxations has up to four, with the time of all and the steps of the longest.", "run_times": ["rough r²SCAN relaxations of a search, in our DFT code, 8 runs (169 atoms): 279 to 1,975 s each on 4 vCPUs (AMD EPYC, Intel Xeon).", "rough r²SCAN bands, with their saddles and descents, in our DFT code, 81 runs (169 atoms): 101 to 4,635 s each on 8 vCPUs (AMD EPYC, Intel Xeon).", "a rough r²SCAN saddle and its descents, in our DFT code (169 atoms): 299 s on 4 vCPUs (AMD EPYC).", "r²SCAN saddle search and single point, in our DFT code, 6 runs (169 atoms): 309 to 845 s each on 8 vCPUs (AMD EPYC, Intel Xeon).", "single points in HSE06, DD-PBE0, HISS, with the search for lower states, in our DFT code, 8 runs (169 atoms): 40 to 53 s each on one H100.", "HSE06 saddle search and single point, in our DFT code, 4 runs (169 atoms): 36 to 41 s each on one H100.", "r²SCAN relaxation and single point, in our DFT code, 5 runs (169 atoms): 262 to 562 s each on 8 vCPUs (AMD EPYC, AMD EPYC 9755, Intel Xeon).", "HSE06 relaxation and single point, in our DFT code, 4 runs (169 atoms): 24 to 30 s each on one H100.", "the whole cell's rough r²SCAN force constants, by finite differences, in our DFT code, 14 runs (169 atoms): 183 to 221 s each on one H100.", "rough r²SCAN relaxations of a search, in our DFT code, 15 runs (169 atoms): 417 to 846 s each on 8 vCPUs (AMD EPYC, Intel Xeon).", "single points in HSE06, DD-PBE0, HISS, with the search for lower states, in our DFT code, 2 runs (169 atoms): 42 to 44 s each on one H200.", "HSE06 saddle search and single point, in our DFT code (169 atoms): 41 s on one H200.", "HSE06 relaxation and single point, in our DFT code (169 atoms): 23 s on one H200.", "the whole cell's rough r²SCAN force constants, by finite differences, in our DFT code (169 atoms): 192 s on one H200.", "single points in r²SCAN, HSE06, DD-PBE0, HISS, with the search for lower states, in our DFT code, 11 runs (169 atoms): 44 to 90 s each on one H100."]}